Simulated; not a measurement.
{"film": "amorphous In–Al–Zn oxide (In:Al:Zn = 3:1:2)", "defect": "one added H", "series": "Added H atoms in amorphous In–Al–Zn oxide (In:Al:Zn = 3:1:2), from site to site", "method": "Plane-wave PAW DFT in our DFT code, at the one k-point (¼, ¼, ¼) and at the film's own fixed lattice. r²SCAN found the structures, with the middle of a smooth cutoff at 330 eV in the searches and then at 540 eV. HSE06, DD-PBE0 and HISS are single points at those structures, at 510 eV. DD-PBE0 has 1/ε∞ = 0.274 of exact exchange, by the film's calculated ε∞, and HISS is a double range-separated hybrid. An even number of electrons was relaxed without spin, and then tested for a lower magnetic state in r²SCAN, but in the hybrids only at saddles with a narrow gap. \"HSE06, relaxed\" is no single point, but has each structure converged again in HSE06. At each charge DFT relaxed starting structures about the site, and for a full shell that stayed there a learned potential proposed more. The lowest form at the site was taken, which needn't be the lowest in the cell. Where hops were searched, it then settled, step by step, into any lower minimum that it reaches with its electrons kept, either over less than 0.2 eV or, if that minimum is no hop away, by a way no higher than its lowest hop. Values are for the settled form unless they say otherwise. H was searched throughout one sphere, of radius 3.5 Å about an O, so its forms lie at different places. At +1 it's a hydroxyl. At −1 it was searched as H⁻ on metal, and separately as a hydroxyl beside two electrons that metals trap within 4.2 Å of the H, and a level takes the lower of those in each method unless it says otherwise. That second search mostly began by drawing two metals together as the O between them made way, or by making room for a lone pair on any Sn, Sb or Ge. It had no learned potential, hops or settling, so how fast its form arises is unknown, and charge 0 wasn't started from it. A hop moves an O or H by over 1.5 Å to another site, or changes what an H is bonded to. It keeps any trapped electrons at every minimum and saddle on its way, and in r²SCAN has a barrier back of at least 0.15 eV. Its barrier is r²SCAN's highest saddle over the start, with no zero-point energy or correction for images. Where it has several, those within 0.1 eV of that one were tested too, and some lower ones, as where its prefactor is large. Its rate adds the waiting time over any of them that lengthens the wait by a quarter or more in some method. An untested one may still be the slowest. A rate is along that one way, and counts no time in any minimum but the start. A hop's end may fall further. A single hop may be undone, so these aren't the activation energies of diffusion. Climbing-image nudged elastic bands (NEBs) ran towards the likeliest neighbouring minima. A saddle was sought at each hump, and any that converged was relaxed down both sides, until saddles, or NEBs with no hump, joined the two ends, or a few rounds had run. The lowest hops found are given, with each sort of end in turn. Rates are from harmonic transition-state theory with quantum modes and no thermal expansion, times Skodje and Truhlar's tunnelling factor for a parabolic barrier. A prefactor is one saddle's rate divided by exp(−barrier/kT), so it includes the zero-point energy, which the barrier leaves out. Every method's rate has r²SCAN's prefactor, in which any other mode within 15 cm⁻¹ of zero counts as 15. The modes are the whole cell's, at the lower cutoff. Structures and charges are r²SCAN's. A metal counts as bonded to O and to H within 2.65 and 2.45 Å for In, 2.35 and 2.2 Å for Al and 2.5 and 2.25 Å for Zn. A bond to O is broken or made if it passes that by 0.15 Å on both sides. Coordinates are in Å from the O, the vacant site, the H or the middle of two H.", "film's_making": "The film is modelled by 6 cubic and periodic cells of 154 atoms, with no surface and no hydrogen of their own. They're fully oxidised (In at +3, Al at +3, Zn at +2), so no cation dopes them, and they have no carriers. A learned potential cooled each from a melt, at 30 K/ps from 1,900 to 700 K, at no pressure. Its cations began mixed at random, and cells so small can't show whether they would separate. r²SCAN relaxed the cells to zero pressure, though a cube keeps a shear stress, mostly of 1 to 2 GPa, and aged them: it put a vacancy (neutral, and +2) or a proton at each O, or a hydride beside each metal atom, relaxed, undid that and relaxed again, and kept forms that were over 0.04 eV lower with no O–O or metal–metal bond. A wider search can still find lower ones. A sputtered or ALD film isn't made so, and its structure may differ.", "known_errors": "A random sample of defects was repeated, across some tens of amorphous oxides of In or Sn with various other cations. At the same structures, 55 r²SCAN barriers differed in VASP by 0.04 eV (root mean square; 5% of their mean). Against the RPA at the same structures, 227 barriers differed by 14% of their mean in r²SCAN, 8% in HSE06, 7% in DD-PBE0 and 18% in HISS (root mean squares). On average r²SCAN's were 7% lower, and HISS's 7% higher. The following tests are of the same methods in amorphous In–Ga–Zn oxides, and not in this film. At 34 sites r²SCAN's search was repeated with twice the effort and another seed. Of their 50 lowest barriers, 37 stayed within 0.05 eV. The rest moved by a median of 24%, and three several-fold, mostly as the defect began in another form. At the full cutoff and with opposite finite differences, 12 hops' r²SCAN prefactors moved by 0.08 of a decade (root mean square; 20%), but the harmonic approximation itself wasn't tested. Converged again in cells eight times as large, in r²SCAN at the lower cutoff, 61 barriers moved by 0.10 eV (root mean square; 12% of their mean), and most where the defect rearranges the film widely. Nine more had saddles whose filled level lay over r²SCAN's conduction edge or within 0.3 eV of it, and at least four of those ionised. Even with their electrons kept at the defect, the nine fell by 25% on average (17% in HSE06 at those structures), and two by over 75%. ", "lab_check": "Nothing that this method gives for defects in this film has been checked against measurements. Against six measured amorphous oxides with Sn or Mg, HSE06's gaps were on average 31% too narrow, and HISS's and DD-PBE0's 12 and 15% off (root mean squares). What follows is of the same method in oxides of In, Ga and Zn alone. We found no measurement of single hops in a film, or of H⁻'s, so only H⁺'s long-range diffusion was tested. For H⁺ in crystalline In₂O₃, HSE06's diffusivity at 450 °C was 6 times the measured one, within our bar of 30 times, but its activation energy was 44% (0.21 eV) too high, which misses our bar of 25%. In amorphous InGaZnO₄, HSE06's diffusivity (a geometric mean of eight cells) was off from four measured ones by a factor of 12 (from the logarithms' root mean square), within the bar of 30, being about 12 times too low at 100 °C and 19 times too high at 400. Its activation energy was 54% (0.44 eV) over the slope through those four, which misses the bar of 25%, and the other methods' were 46 to 68% over. The search was widened after the first comparison, in which HSE06 had a factor of 14 and 61%. The four are from one study, by way of a later paper's figure, of films rich in H whose ratio we took to be 1:1:1, and don't lie on one line: deuterium's slope up to 200 °C is 0.89 eV, and H's from 300 °C is 1.29. In crystalline ZnO, where we set no bar as measured slopes disagree, HSE06's diffusivity at 300 °C was about 85 times two measured ones, which traps may lower. Models of films' anneals and transistors' drift that were built on like calculations have missed their tests against measurements.", "cell": {"atoms": "In33 Al11 Zn22 O88", "side_Å": 12.61, "film's_density_g/cm³": 5.88}, "site": "cell 5, site 128, an O that was chosen at random, apart from its cell's others", "charges": [{"charge": "+1", "start": {"hydrogen_is": "a hydroxyl", "hydrogen": [{"nearest_O_Å": 0.969, "next_O_Å": 2.19, "between_those_O_Å": 2.63, "nearest_O's_metals": "In at 2.22 Å (6 O), In at 2.23 Å (6 O), In at 2.59 Å (5 O)", "Bader_charge_e": 0.57}]}, "search": "17 relaxations at neighbouring places, 37 NEBs and 44 saddles", "hops": [{"hop": "the proton moves to another O", "saddles_on_the_way": 4, "at_the_highest": "H turns on its O", "H_moves_Å": [3.69], "film's_change": {"furthest_move": "O by 0.52 Å", "move_over_0.5_Å": "1 O", "bonds_made": "1 Zn–O"}, "saddle": {"its_unstable_mode_moves_most": "H", "hydrogen": [{"nearest_O_Å": 0.961, "next_O_Å": 2.2, "between_those_O_Å": 2.76, "nearest_O's_metals": "In at 2.07 Å (5 O), In at 2.11 Å (5 O)", "Bader_charge_e": 0.56}], "atoms_within_3.5_Å_of_the_moving_H_xyz": "H 0.00 0.00 0.00; O 0.43 -0.01 0.86; O -1.45 -1.61 -0.37; In 0.41 1.56 -1.66; O 0.81 -0.53 -2.13; In -0.12 -1.94 1.37; O 2.28 1.40 -0.63; O -0.56 2.70 -0.21; In 1.70 1.52 1.56; O -1.78 1.11 -2.04; Zn -0.64 -1.89 -2.38; In -3.00 -0.15 -0.77; O -2.01 1.30 2.39", "imaginary_wavenumber_cm⁻¹": 441}, "end": {"hydrogen_is": "a hydroxyl", "hydrogen": [{"nearest_O_Å": 0.991, "next_O_Å": 1.76, "between_those_O_Å": 2.73, "nearest_O's_metals": "In at 2.16 Å (5 O), In at 2.18 Å (5 O), In at 2.36 Å (6 O)", "Bader_charge_e": 0.6}]}, "end_over_the_start_eV": {"r²SCAN": 0.02, "HSE06": 0.12, "DD-PBE0": 0.15, "HISS": 0.27, "HSE06, relaxed": 0.11}, "barrier_eV": {"r²SCAN": 0.67, "HSE06": 0.79, "DD-PBE0": 0.81, "HISS": 0.93, "HSE06, relaxed": 0.8}, "barrier's_range_across_methods": {"eV": 0.26, "percent_of_their_mean": 33}, "zero-point_change_eV": -0.06, "rates": {"100 °C": {"prefactor_THz": 86.0, "log10_of_the_rate_per_second": {"r²SCAN": 4.9, "HSE06": 3.3, "DD-PBE0": 3.0, "HISS": 1.4, "HSE06, relaxed": 3.1}, "range_in_decades": 3.5, "H's_rate_over_D's": 1.5}, "250 °C": {"prefactor_THz": 68.0, "log10_of_the_rate_per_second": {"r²SCAN": 7.4, "HSE06": 6.3, "DD-PBE0": 6.0, "HISS": 4.9, "HSE06, relaxed": 6.1}, "range_in_decades": 2.5, "H's_rate_over_D's": 1.4}, "400 °C": {"prefactor_THz": 62.0, "log10_of_the_rate_per_second": {"r²SCAN": 8.8, "HSE06": 7.9, "DD-PBE0": 7.7, "HISS": 6.8, "HSE06, relaxed": 7.8}, "range_in_decades": 2.0, "H's_rate_over_D's": 1.4}}}, {"hop": "the proton moves to another O", "saddles_on_the_way": 1, "H_moves_Å": [2.06], "film's_change": {"furthest_move": "O by 0.86 Å", "move_over_0.5_Å": "1 O and 1 Zn", "bonds_broken": "1 Zn–O", "bonds_made": "1 In–O and 1 Zn–O"}, "saddle": {"its_unstable_mode_moves_most": "H", "hydrogen": [{"nearest_O_Å": 1.238, "next_O_Å": 1.28, "between_those_O_Å": 2.44, "nearest_O's_metals": "In at 2.17 Å (5 O), In at 2.23 Å (6 O), In at 2.26 Å (6 O)", "Bader_charge_e": 0.59}], "atoms_within_3.5_Å_of_the_moving_H_xyz": "H 0.00 0.00 0.00; O -1.23 0.09 0.04; O 1.06 -0.71 -0.14; In -0.61 -1.82 -1.00; In 0.72 -1.35 2.07; O -0.16 0.45 2.69; O 1.14 1.70 -1.93; O -0.47 -2.63 0.95; O 2.59 1.24 0.69; In -2.15 0.40 1.98; Al 1.79 2.37 -0.41; O 0.53 3.17 0.53; In 3.24 -0.40 -0.54; Zn -0.66 2.15 -2.42; In -3.21 0.27 -0.98; O -0.18 -1.07 -3.27", "imaginary_wavenumber_cm⁻¹": 1370}, "end": {"hydrogen_is": "a hydroxyl", "hydrogen": [{"nearest_O_Å": 0.971, "next_O_Å": 2.49, "between_those_O_Å": 3.4, "nearest_O's_metals": "In at 2.24 Å (6 O), In at 2.25 Å (5 O), In at 2.31 Å (6 O)", "Bader_charge_e": 0.58}]}, "end_over_the_start_eV": {"r²SCAN": -0.07, "HSE06": -0.02, "DD-PBE0": -0.01, "HISS": 0.02, "HSE06, relaxed": -0.04}, "barrier_eV": {"r²SCAN": 0.87, "HSE06": 0.93, "DD-PBE0": 0.96, "HISS": 1.07, "HSE06, relaxed": 0.95}, "barrier's_range_across_methods": {"eV": 0.21, "percent_of_their_mean": 22}, "zero-point_change_eV": -0.15, "rates": {"100 °C": {"prefactor_THz": 2000.0, "log10_of_the_rate_per_second": {"r²SCAN": 3.6, "HSE06": 2.7, "DD-PBE0": 2.3, "HISS": 0.8, "HSE06, relaxed": 2.5}, "range_in_decades": 2.8, "H's_rate_over_D's": 10.2}, "250 °C": {"prefactor_THz": 230.0, "log10_of_the_rate_per_second": {"r²SCAN": 6.0, "HSE06": 5.4, "DD-PBE0": 5.1, "HISS": 4.0, "HSE06, relaxed": 5.3}, "range_in_decades": 2.0, "H's_rate_over_D's": 4.0}, "400 °C": {"prefactor_THz": 95.0, "log10_of_the_rate_per_second": {"r²SCAN": 7.5, "HSE06": 7.0, "DD-PBE0": 6.8, "HISS": 5.9, "HSE06, relaxed": 6.9}, "range_in_decades": 1.5, "H's_rate_over_D's": 2.8}}}, {"hop": "the proton moves to another O", "saddles_on_the_way": 3, "H_moves_Å": [3.78], "film's_change": {"furthest_move": "O by 0.92 Å", "move_over_0.5_Å": "1 O", "bonds_made": "1 In–O and 1 Zn–O"}, "saddle": {"its_unstable_mode_moves_most": "H", "hydrogen": [{"nearest_O_Å": 1.215, "next_O_Å": 1.23, "between_those_O_Å": 2.42, "nearest_O's_metals": "In at 2.12 Å (5 O), In at 2.12 Å (4 O), In at 2.40 Å (6 O)", "Bader_charge_e": 0.6}], "atoms_within_3.5_Å_of_the_moving_H_xyz": "H 0.00 0.00 0.00; O -0.21 0.54 1.07; O -0.03 -0.28 -1.20; In -0.62 1.87 -0.89; In -1.02 -1.27 1.82; In 2.09 -0.21 -1.43; O 1.48 1.95 -0.81; O -2.42 -1.10 0.18; Zn -1.50 -1.45 -1.84; O 2.81 -0.88 0.40; In 0.68 1.90 2.43; O -2.71 1.60 -1.45", "imaginary_wavenumber_cm⁻¹": 967}, "end": {"hydrogen_is": "a hydroxyl", "hydrogen": [{"nearest_O_Å": 0.983, "next_O_Å": 1.79, "between_those_O_Å": 2.67, "nearest_O's_metals": "Zn at 2.04 Å (4 O), In at 2.18 Å (6 O), In at 2.38 Å (6 O)", "Bader_charge_e": 0.59}]}, "end_over_the_start_eV": {"r²SCAN": 0.69, "HSE06": 0.7, "DD-PBE0": 0.72, "HISS": 0.77, "HSE06, relaxed": 0.69}, "barrier_eV": {"r²SCAN": 0.89, "HSE06": 0.93, "DD-PBE0": 0.95, "HISS": 1.05, "HSE06, relaxed": 0.91}, "barrier's_range_across_methods": {"eV": 0.16, "percent_of_their_mean": 17}, "zero-point_change_eV": -0.13, "rates": {"100 °C": {"prefactor_THz": 280.0, "log10_of_the_rate_per_second": {"r²SCAN": 2.4, "HSE06": 1.9, "DD-PBE0": 1.6, "HISS": 0.2, "HSE06, relaxed": 2.1}, "range_in_decades": 2.2, "H's_rate_over_D's": 4.4}, "250 °C": {"prefactor_THz": 78.0, "log10_of_the_rate_per_second": {"r²SCAN": 5.3, "HSE06": 4.9, "DD-PBE0": 4.7, "HISS": 3.7, "HSE06, relaxed": 5.1}, "range_in_decades": 1.6, "H's_rate_over_D's": 3.0}, "400 °C": {"prefactor_THz": 40.0, "log10_of_the_rate_per_second": {"r²SCAN": 6.9, "HSE06": 6.6, "DD-PBE0": 6.5, "HISS": 5.7, "HSE06, relaxed": 6.8}, "range_in_decades": 1.2, "H's_rate_over_D's": 2.4}}}]}, {"charge": "−1", "start": {"hydrogen_is": "H on metal", "hydrogen": [{"nearest_O_Å": 2.371, "its_metals": "In at 1.84 Å (5 O), Zn at 2.05 Å (4 O)", "Bader_charge_e": -0.48}]}, "search": "22 relaxations at neighbouring places, 11 NEBs and 22 saddles", "ionising": "It can give electrons to the conduction band, as it becomes a hydroxyl. In r²SCAN the lowest such way found has its top 1.00 eV over the start. That is only an upper bound, and has no rate, since the band lies well over its true edge at this k-point.", "hops": [{"hop": "H moves among the metals", "saddles_on_the_way": 1, "H_moves_Å": [3.72], "film's_change": {"furthest_move": "O by 1.11 Å", "move_over_0.5_Å": "1 O"}, "saddle": {"its_unstable_mode_moves_most": "H", "hydrogen": [{"nearest_O_Å": 2.31, "its_metals": "In at 1.83 Å (4 O), In at 2.16 Å (6 O)", "Bader_charge_e": -0.44}], "atoms_within_3.5_Å_of_the_moving_H_xyz": "H 0.00 0.00 0.00; In 1.56 0.42 0.85; In 0.39 0.51 -2.07; O -0.96 1.89 -0.91; O 0.75 -1.16 1.98; In -2.46 0.37 -0.23; O -1.61 -0.85 -1.80; O 2.31 0.36 -1.15; O -2.19 -0.71 1.48; Zn -0.91 -2.17 1.60; Zn -0.07 3.06 0.26; In -0.39 -2.65 -1.62; O 0.93 -1.45 -2.79; O 1.53 2.63 1.38", "imaginary_wavenumber_cm⁻¹": 86}, "end": {"hydrogen_is": "H on metal", "hydrogen": [{"nearest_O_Å": 2.789, "its_metals": "In at 1.79 Å (5 O)", "Bader_charge_e": -0.41}]}, "end_over_the_start_eV": {"r²SCAN": -0.37, "HSE06": -0.39, "DD-PBE0": -0.4, "HISS": -0.52, "HSE06, relaxed": -0.37}, "barrier_eV": {"r²SCAN": 0.75, "HSE06": 0.65, "DD-PBE0": 0.64, "HISS": 0.59, "HSE06, relaxed": 0.68}, "barrier's_range_across_methods": {"eV": 0.16, "percent_of_their_mean": 24}, "zero-point_change_eV": 0.02, "rates": {"100 °C": {"prefactor_THz": 0.44, "log10_of_the_rate_per_second": {"r²SCAN": 1.5, "HSE06": 2.9, "DD-PBE0": 3.0, "HISS": 3.7, "HSE06, relaxed": 2.5}, "range_in_decades": 2.2, "H's_rate_over_D's": 1.1}, "250 °C": {"prefactor_THz": 0.5, "log10_of_the_rate_per_second": {"r²SCAN": 4.5, "HSE06": 5.5, "DD-PBE0": 5.6, "HISS": 6.0, "HSE06, relaxed": 5.2}, "range_in_decades": 1.5, "H's_rate_over_D's": 1.1}, "400 °C": {"prefactor_THz": 0.53, "log10_of_the_rate_per_second": {"r²SCAN": 6.1, "HSE06": 6.9, "DD-PBE0": 7.0, "HISS": 7.3, "HSE06, relaxed": 6.7}, "range_in_decades": 1.2, "H's_rate_over_D's": 1.1}}}]}], "note_on_the_runs": "A run of rough relaxations has up to four, with the time of all and the steps of the longest.", "run_times": ["rough r²SCAN relaxations of a search, in our DFT code, 11 runs (155 atoms): 161 to 975 s each on 4 vCPUs (AMD EPYC, Intel Xeon).", "rough r²SCAN bands, with their saddles and descents, in our DFT code, 48 runs (155 atoms): 155 to 4,009 s each on 4 vCPUs (AMD EPYC, Intel Xeon).", "r²SCAN saddle search and single point, in our DFT code, 5 runs (155 atoms): 255 to 1,948 s each on 8 vCPUs (AMD EPYC, Intel Xeon).", "single points in HSE06, DD-PBE0, HISS, with the search for lower states, in our DFT code, 8 runs (155 atoms): 37 to 68 s each on one H100.", "HSE06 saddle search and single point, in our DFT code, 4 runs (155 atoms): 31 to 42 s each on one H100.", "r²SCAN relaxation and single point, in our DFT code, 4 runs (155 atoms): 318 to 585 s each on 8 vCPUs (Intel Xeon).", "HSE06 relaxation and single point, in our DFT code, 4 runs (155 atoms): 22 to 27 s each on one H100.", "the whole cell's rough r²SCAN force constants, by finite differences, in our DFT code, 6 runs (155 atoms): 167 to 225 s each on one H100."]}